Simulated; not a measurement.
{"formula": "Mg2Sn", "space_group": "Fm-3m", "property": "thermal expansion", "method": {"name": "the quasi-harmonic approximation to first order (Grüneisen's relation), by finite displacements in r²SCAN", "program": "The DFT code for the forces and stresses, with our own scripts for the phonons and their sums", "known_error": "In our test of r²SCAN on 31 insulators without moments, mostly simple and all bonded in three dimensions, the mean coefficient near 300 K was typically 9% from the measured one, and nine in ten were within 20%."}, "notes": ["The phonons are frozen waves at 2 special wavevectors, in supercells of up to 12 atoms, with the crystal pulled and pushed by up to 0.8%.", "The modes and the stiffness are kept as at 0 K, so above 300 K a real crystal's coefficient usually rises further than these do.", "The full quasi-harmonic approximation, which lets the crystal soften as it swells, is no surer than the first order. Here the full approximation takes each frequency as a straight line in the strain. In our test on seven cubic crystals, a fifth to a third of its rise over the first-order value came from that simplification.", "In our test, a finer set of wavevectors typically moved the Grüneisen parameter of a group of modes by under 0.1, but by up to 0.4, and its mean frequency by up to 6%.", "The listed modes are at the volume of 0 K, and their Grüneisen parameters are for pressure from all sides. A single mode's is less sure than a group's, above all at a low frequency.", "Left out are defects, melting and other changes of phase, and any anharmonicity beyond the modes' shift with strain.", "A mean coefficient is over the directions, and at one temperature unless a range is named. The bulk moduli are Reuss's bound. Those at 0 and 300 K are the static lattice's at those temperatures' volumes, so they have only the softening that comes from swelling. The modes are grouped by frequency, and their Grüneisen parameters are weighted by heat capacity. Those, the thermal pressures and any compliances are at the volume of 0 K with zero-point motion, and the mean coefficient is the thermal pressure over three times the modulus there.", "Wavevectors q are in the reciprocal axes of the conventional cell.", "The values leave out spin–orbit coupling.", "The remaining notes are on the crystal's structure and ground state.", "With spin–orbit coupling a gap in r²SCAN is usually too narrow, so it needn't be nearer the real one than the gap without."], "caution": "Some of these results are doubtful; see the notes after them.", "values": {"mean_linear_expansion_at_300_K_1e-6_per_K": 15.6, "mean_linear_expansion_by_temperature_1e-6_per_K": {"100 K": 9.8, "200 K": 14.4, "300 K": 15.6, "400 K": 16.1, "500 K": 16.3, "700 K": 16.6, "1000 K": 16.7, "1300 K": null}, "mean_linear_expansion_from_300_to_1000_K_1e-6_per_K": 16.4, "fully_quasi_harmonic_expansion_at_300_K_1e-6_per_K": 16.8, "electrons_part_of_expansion_1e-6_per_K": 0.1, "mean_gruneisen_parameter_at_300_K": 1.39, "mean_frequency_by_third_of_the_modes_cm-1": {"lowest": 86, "middle": 177, "highest": 231}, "gruneisen_parameter_by_third_of_the_modes": {"lowest": 0.8, "middle": 1.8, "highest": 1.6}, "part_of_mean_expansion_by_third_of_the_modes_1e-6_per_K": {"lowest": 3.2, "middle": 6.5, "highest": 5.8}, "thermal_pressure_at_300_K_MPa_per_K": 2.1, "zero_point_swelling_percent_of_volume": 0.64, "volume_at_300_K_Å3_per_atom": 26.15, "density_at_300_K_g_per_cm3": 3.54, "static_bulk_modulus_GPa": 46, "bulk_modulus_at_0_K_GPa": 45, "bulk_modulus_at_300_K_GPa": 43, "heat_capacity_at_constant_pressure_at_300_K_J_per_K_mol_atoms": 24.0, "specific_heat_at_300_K_J_per_g_K": 0.431, "calculated_wavevectors": [{"at": "q = (1/4, 1/4, 1/4)", "percent_of_zone": 25.0, "modes_as_cm-1_and_gruneisen_parameter": [[48, 0.6], [48, 0.6], [97, 1.2], [190, 1.64], [194, 1.73], [194, 1.73], [211, 1.67], [211, 1.67], [254, 1.32]]}, {"at": "q = (3/4, 1/4, 1/4)", "percent_of_zone": 75.0, "modes_as_cm-1_and_gruneisen_parameter": [[72, 0.7], [93, 0.8], [114, 1.1], [168, 1.7], [169, 1.7], [179, 1.82], [221, 1.88], [221, 1.81], [258, 1.26]]}]}, "measured": ["The measured bulk modulus is 41.3 GPa (quoted by Jin et al., RSC Advances, 2016).", "Measured: Grüneisen parameter 1.27 (high-temperature value, thermal expansion).", "Measured: bulk modulus 41.3 GPa (Voigt average from measured stiffnesses).", "Measured: bulk modulus 41 GPa.", "Measured: density 3.6 g/cm³ (cubic, 298 K).", "Measured: density 3.53 g/cm³ (antifluorite).", "Measured: density 3.592 g/cm³.", "Measured: heat capacity 72.5 J/(mol K) (300 K).", "Measured: heat capacity 72.5 J/(mol K), or 24.17 J/(K·mol of atoms) (300 K).", "Measured: linear thermal expansion coefficient 15 10⁻⁶/K (293 K).", "Measured: linear thermal expansion coefficient 16 10⁻⁶/K (300 K).", "Measured: volume 25.73 Å³/atom (diffraction).", "Measured: volume 25.80 Å³/atom (diffraction)."], "structure": {"cell": {"a": 6.76}, "sites": [["Mg", "8c", 0.25, 0.25, 0.25], ["Sn", "4a", 0, 0, 0]], "relaxed_in": "r²SCAN", "starting_structure": "a measured one from the Crystallography Open Database"}, "ground_state": {"method": "r²SCAN", "program": "dft", "energy_above_hull_meV_per_atom": 0, "magnetic_order": "none"}, "notes_on_the_results": {"notes": ["The wavevectors were chosen by the learned potentials PET-OMAD and PET-MAD, which give 19.5 and 18.2 × 10⁻⁶/K for the mean coefficient at 300 K, on structures that the potentials relaxed and DFT didn't. In our tests such a set typically missed a denser one's mean coefficient by 1%, and one time in ten by 4%.", "By 1300 K its mean length has changed by over 1.7%, beyond which this first-order theory isn't trusted. At face value, and if the crystal stays solid, its mean coefficient is 16.8 × 10⁻⁶/K at 1300 K, which isn't counted as a result.", "No mode at these wavevectors has a negative Grüneisen parameter.", "In DFT the crystal has no imaginary mode at the wavevectors that were calculated for these numbers, near the volume that zero-point motion gives it. The electrons are smeared by 0.25 eV, which can hide an instability that comes from states near the Fermi level. The crystal is stable throughout the zone in the learned potentials PET-OMAD, PET-MAD and PET-OMat, on structures that the potentials relaxed and DFT didn't.", "A separate calculation of its harmonic spectrum, by frozen waves, found no imaginary mode at its own wavevectors.", "The remaining notes are on the crystal's structure and ground state.", "In r²SCAN, a gap as narrow as this crystal's is often half the real one, or less."]}, "run_times": {"this_property": ["The learned potential PET-OMAD, relaxation, and quasi-harmonic phonons in supercells (3-atom unit cell): 34 s on 4 vCPUs (AMD EPYC).", "The learned potential PET-MAD, relaxation, and quasi-harmonic phonons in supercells (3-atom unit cell): 34 s on 4 vCPUs (AMD EPYC).", "The learned potential PET-OMat, relaxation, and quasi-harmonic phonons in supercells (3-atom unit cell): 23 s on 4 vCPUs (AMD EPYC).", "r²SCAN single point (3 atoms, 12×12×12 k-mesh): 9 s on 4 vCPUs (AMD EPYC).", "r²SCAN single point, 8 runs: from 6 s (3 atoms, 12×12×12 k-mesh) to 35 s (12 atoms, 84 k-points) on 4 vCPUs, summing to 2.0 min.", "r²SCAN single point, 7 runs (12 atoms): from 7 s (112 k-points) to 15 s (84 k-points) on 16 vCPUs, summing to 70 s.", "Together these used 33 vCPU-minutes."]}}